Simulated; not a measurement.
{"formula": "GdYAg2O4", "space_group": "P-3m1", "property": "band gap", "method": {"name": "HSE06, without phonons or spin–orbit coupling", "program": "dft", "known_error": "In our tests on 80 compounds of Cu or Ag, HSE06 missed the measured gap by 0.35 eV on average, and was usually too narrow."}, "notes": ["Whether the gap is direct is judged in the zone of the magnetic cell, which is twice as large as the crystal's primitive cell and folds its bands.", "HSE06 with spin–orbit coupling isn't set up here for magnets.", "The remaining notes are on the crystal's structure and ground state.", "r²SCAN can choose the wrong magnetic order, or give one to a crystal that really has none."], "values": {"band_gap_eV": 3.85, "gap_type": "direct", "least_direct_gap_eV": 3.85, "band_gap_with_spin_orbit_eV": null}, "structure": {"cell": {"a": 3.542, "c": 12.411}, "sites": [["Ag", "2d", "1/3", "2/3", 0.2517], ["Gd", "1a", 0, 0, 0], ["Y", "1b", 0, 0, 0.5], ["O", "2d", "1/3", "2/3", 0.0861], ["O", "2d", "1/3", "2/3", 0.4174]], "relaxed_in": "r²SCAN", "starting_structure": "a calculated one from the Open Quantum Materials Database"}, "ground_state": {"method": "r²SCAN", "program": "dft", "energy_above_hull_meV_per_atom": 4, "band_gap_eV": 2.89, "magnetic_order": "antiferromagnetic"}, "run_times": {"this_property": ["HSE06 single point with band energies (16 atoms, 24 k-points, bands at 6 k-points, spin-polarised): 69 s on 16 vCPUs (AMD EPYC)."]}}